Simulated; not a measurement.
{"formula": "Ba(ClO4)2", "space_group": "Fddd", "property": "band gap under pressure", "method": {"name": "r²SCAN, from cells of slightly less and more volume with the shape and atoms relaxed, at 0 K", "program": "dft", "known_error": "In our tests of r²SCAN on nine mostly stiff crystals without moments, the gap's dE/d ln V was on average 1.0 eV from the measured one and its dE/dP 7 meV per GPa, though a soft crystal's error per GPa can be many times that."}, "notes": ["The remaining notes are on the crystal's structure and ground state.", "The gap in r²SCAN is typically 20 to 30% too narrow, by our tests."], "structure": {"origin_choice": 2, "cell": {"a": 7.28, "b": 11.703, "c": 14.398}, "sites": [["Ba", "8a", 0.125, 0.125, 0.125], ["Cl", "16f", 0.125, 0.4283, 0.125], ["O", "32h", 0.0318, 0.2478, 0.8557], ["O", "32h", 0.0877, 0.3534, 0.2042]], "relaxed_in": "r²SCAN", "starting_structure": "a measured one from the Crystallography Open Database"}, "values": {"gap_slope_with_pressure_meV_per_GPa": 104, "gap_slope_with_log_volume_eV": -4.19, "least_direct_gap_slope_with_log_volume_eV": -4.19, "hydrostatic_bulk_modulus_GPa": 40.2}, "ground_state": {"method": "r²SCAN", "program": "dft", "energy_above_hull_meV_per_atom": 81, "band_gap_eV": 6.71, "magnetic_order": "none"}, "notes_on_the_results": {"notes": ["With 2% less and more volume (steps of 0.02 in ln V), and the shape and atoms relaxed, the pressure changes by +0.85 and −0.75 GPa, which is a bulk modulus of 40.2 GPa. Each 1% of volume changes a by 0.32%, b by 0.28% and c by 0.40%.", "The r²SCAN gap changes by +85 meV when squeezed and by −83 meV when stretched, so dE/d ln V is −4.19 eV and dE/dP is 104.4 meV per GPa.", "The gap stays direct, so the least direct gap has nearly the same slope."]}, "run_times": {"this_property": ["r²SCAN relaxation in a fixed cell, 6 runs (22 atoms, 135 k-points): from 5 s (1 step) to 17 s (5 steps) on 16 vCPUs (AMD EPYC), summing to 67 s.", "r²SCAN single point with band energies, 3 runs (22 atoms, 32 k-points): from 9 s to 10 s (both of those: bands at 41 k-points) on 16 vCPUs (AMD EPYC), summing to 28 s.", "Together these used 25 vCPU-minutes."]}}